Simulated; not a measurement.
{"formula": "Ca3WO6", "space_group": "P2_1/c", "property": "core-level binding energy in X-ray photoemission", "of": {"line": "W 4f7/2"}, "method": {"name": "HSE06 without the valence electrons' spin–orbit coupling, with a core electron taken out of one atom in a supercell of 80 atoms, and the valence electrons relaxed (ΔSCF)", "program": "dft", "known_error": "In our tests without moments, this calculation in HSE06 put 15 measured lines of elements past Ti too low by 0.4 to 2.8 eV, so only differences between one element's crystals should be set against measurements."}, "notes": ["The hole leaves the supercell charged. The DFT code adds 0.51 eV for its periodic images, with the electrons' permittivity of 3.9 to 4.1 that it gives in r²SCAN.", "Counted from the valence band's top, an energy tells as much of that top as of the atom's charge, and a spectrum that is counted from the Fermi level would lie higher.", "The energies are the calculation's own, with no measured line to set their scale. In the supercell, the DFT code's search for a lower state of the electrons was off. Satellites, vibrations and surfaces are left out.", "The remaining notes are on the crystal's structure and ground state.", "A real form can lie above another if it is made at high pressure or temperature. DFT can also misrank two forms, as r²SCAN puts rutile above anatase, and hcp Co above bcc.", "In a wide-gap oxide of Ti, V, Nb, Ta, Mo or W, the gap in r²SCAN is typically 0 to 15% below the measured edge of absorption, by our tests."], "caution": "The crystal's structure or ground state is in some doubt; see the notes after the results.", "values": {"binding_energy_from_the_valence_band_top_eV": 32.48, "counted_from": "the valence band's top"}, "structure": {"cell": {"a": 5.527, "b": 5.814, "c": 9.692, "beta": 124.47}, "sites": [["Ca", "2a", 0, 0, 0], ["Ca", "4e", 0.2265, 0.0585, 0.7431], ["W", "2d", 0.5, 0, 0.5], ["O", "4e", 0.1658, 0.1754, 0.4497], ["O", "4e", 0.2609, 0.7251, 0.4279], ["O", "4e", 0.3911, 0.0546, 0.2753]], "relaxed_in": "r²SCAN", "starting_structure": "a measured one from the Crystallography Open Database"}, "ground_state": {"method": "r²SCAN", "program": "dft", "energy_above_hull_meV_per_atom": 8, "magnetic_order": "none"}, "notes_on_the_results": {"notes": ["The same calculation in plain r²SCAN gives 33.47 eV. Part of that difference is the core's own, and alike in all of the element's crystals.", "The remaining notes are on the crystal's structure and ground state.", "The crystal lies 8 meV per atom above another structure of this formula, one from the Materials Project in space group R-3."]}, "run_times": {"this_property": ["HSE06 single point (20 atoms, 16 k-points): 69 s on 16 vCPUs (AMD EPYC).", "r²SCAN DFPT permittivity and Born charges with their ground state (20 atoms, 36 k-points, 144-point k-mesh for the field's response in a reduced basis): 1.9 min on 16 vCPUs (AMD EPYC).", "pydefect, image-charge correction: 2 s on 4 vCPUs (AMD EPYC).", "HSE06 ΔSCF core-level binding energy from a ground state and a spin-polarised core-hole run (80 atoms, 4 k-points): 9.4 min on 32 vCPUs (AMD EPYC).", "r²SCAN single point (20 atoms, 16 k-points): 9 s on 4 vCPUs (Intel Xeon).", "r²SCAN ΔSCF core-level binding energy from a ground state and a spin-polarised core-hole run (80 atoms, 4 k-points): 40 s on 16 vCPUs (AMD EPYC).", "Together these used 6.0 vCPU-hours."]}}